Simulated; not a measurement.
{"material": "AlN/In₀.₀₆₂₅Ga₀.₉₃₇₅N on In₀.₁₈₇₅Al₀.₈₁₂₅N(0001)", "family": "junctions of wurtzite nitrides and oxides", "design": {"substrate": "In0.1875Al0.8125N", "face": "0001", "first": "AlN", "second": "In0.0625Ga0.9375N"}, "junction": "AlN/In₀.₀₆₂₅Ga₀.₉₃₇₅N on In₀.₁₈₇₅Al₀.₈₁₂₅N(0001)", "substrate": "In0.1875Al0.8125N", "face": "0001", "method": "VASP. Each layer is strained to the substrate's lattice and relaxed in r²SCAN+rVV10. Its band edges are HSE06's, plus the shift that spin–orbit coupling gives the valence edge in r²SCAN. A superlattice of the two, relaxed in r²SCAN, lines them up. An alloy's conduction edge is the centre of its lowest unfolded valley.", "check_against_measurements": {"summary": "Against ten measured wurtzite junctions, all with GaN or ZnO as one side, changes in the barrier for holes were worse than predicting none. That comes from ScAlN on GaN, which missed a second-hand value (Jin et al., 2020, as quoted by Lonergan et al., 2026) by 0.79 eV. Our DFT code gives the same barrier within 0.01, and the cause is unchecked. Scandium was left out of these rules after that was seen. The other nine missed by 0.07 on average, where their measured barriers average only 0.11 and none is over 0.25, so they miss the bar too. Of four barriers for electrons, two came out at about half the measured value, and one at over twice it. Larger barriers are unchecked, and the gaps weren't scored.", "properties": {"barrier for electrons": {"bar": "missed, with only four measured junctions against the six needed, which were 0.18 eV off on barriers that average 0.33", "least_change_taken_as_resolved": "0.35 eV"}, "barrier for holes": {"bar": "missed, with an error in a change of 0.25 eV, or 0.09 without one junction with scandium, where predicting no change has 0.17 and the bar is half of that", "least_change_taken_as_resolved": "0.35 eV"}}, "failed": {"barrier for holes, counting one junction with scandium, which was then left out of the family": "an error in a change of 0.25 eV, against a bar of 0.09 and 0.17 for predicting no change"}}, "limits": "The atoms are at rest and the interfaces abrupt. Each layer is taken as coherent and uniform, whether or not it could be grown so. This method's gaps are mostly too small, by up to about 0.3 eV in cubic III–V compounds, 0.5 in cubic II–VI ones and 0.9 in ZnO, so it can close a narrow gap that is really open. On this polar face the layers' polarisation gives them fields. The barriers are the steps at the interfaces, without those. An alloy's small cell can split its top valence bands without any strain, which lifts its valence edge. The small cell also mixes the valleys, so the conduction edge can lie 0.3 eV above the cell's lowest level, and is then uncertain by about 0.1. The line-up is the mean over two cuts of the alloy's cell, of which the first is shown.", "definition": "A barrier is the step in energy that a carrier meets in passing from the first layer into the second, as the mean of the superlattice's two interfaces. For electrons it is the second layer's conduction edge less the first's, and for holes the first layer's valence edge less the second's.", "barriers_eV": {"HSE06": {"electrons": -1.549, "holes": -0.559}, "HSE06 with spin–orbit coupling": {"electrons": -1.549, "holes": -0.547}}, "alignment_as_calculated": "of type I, with both carriers in the second layer", "fields_along_0001_in_the_superlattices_layers_MV_per_cm": [7.4, -6.2], "first_layer": {"material": "AlN", "cell": "four atoms", "unstrained_a_by_Vegards_law_A": 3.102, "mean_strain_in_plane_percent": 2.64, "strain_along_growth_axis_percent": -1.6, "mean_tensile_stress_in_plane_GPa": 11.7, "mean_bond_lengths_A": {"Al–N": 1.913}, "band_gap_eV": {"HSE06": 5.067, "HSE06 with spin–orbit coupling": 5.067}, "HSE06_valleys_above_conduction_edge_eV": {"Γ": [0.0], "U": [1.05, 1.05, 1.05], "K": [1.27], "M": [1.55, 1.55, 1.55]}, "r2SCAN_splitting_of_top_two_valence_bands_eV": 0.537, "structure_before_relaxing": {"cell_A": [[3.184, 0.0, 0.0], [-1.592, 2.757, 0.0], [0.0, 0.0, 4.893]], "symbols": ["Al", "N", "Al", "N"], "positions_A": [[-0.0, 1.838, 1.223], [-0.0, 1.838, 3.058], [1.592, 0.919, 3.67], [1.592, 0.919, 0.612]]}, "structure_after_relaxing": {"cell_A": [[3.184, 0.0, 0.0], [-1.592, 2.757, 0.0], [0.0, 0.0, 4.89]], "symbols": ["Al", "N", "Al", "N"], "positions_A": [[0.0, 1.838, 1.188], [-0.0, 1.838, 3.091], [1.592, 0.919, 3.633], [1.592, 0.919, 0.646]]}}, "second_layer": {"material": "In0.0625Ga0.9375N", "cell": "one special quasirandom structure of 32 atoms", "unstrained_a_by_Vegards_law_A": 3.204, "mean_strain_in_plane_percent": -0.62, "strain_along_growth_axis_percent": 0.41, "mean_tensile_stress_in_plane_GPa": -2.8, "mean_bond_lengths_A": {"Ga–N": 1.946, "In–N": 2.09}, "band_gap_eV": {"HSE06": 2.959, "HSE06 with spin–orbit coupling": 2.972}, "HSE06_valleys_above_conduction_edge_eV": {"Γ": [0.0], "U": [2.27, 2.27, 2.27], "K": [3.18], "M": [3.34, 3.34, 3.34]}, "r2SCAN_splitting_of_top_two_valence_bands_by_strain_and_the_cells_low_symmetry_eV": 0.008, "structure_before_relaxing": {"cell_A": [[6.368, 0.0, 0.0], [-3.184, 5.515, 0.0], [0.0, 0.0, 10.467]], "symbols": ["In", "N", "Ga", "N", "Ga", "N", "Ga", "N", "Ga", "N", "Ga", "N", "Ga", "N", "Ga", "N", "Ga", "N", "Ga", "N", "Ga", "N", "Ga", "N", "Ga", "N", "Ga", "N", "Ga", "N", "Ga", "N"], "positions_A": [[-0.0, 1.838, 1.308], [-0.0, 1.838, 3.271], [1.592, 0.919, 3.925], [1.592, 0.919, 0.654], [-0.0, 1.838, 6.542], [-0.0, 1.838, 8.505], [1.592, 0.919, 9.159], [1.592, 0.919, 5.888], [-1.592, 4.596, 1.308], [-1.592, 4.596, 3.271], [-0.0, 3.677, 3.925], [-0.0, 3.677, 0.654], [-1.592, 4.596, 6.542], [-1.592, 4.596, 8.505], [-0.0, 3.677, 9.159], [-0.0, 3.677, 5.888], [3.184, 1.838, 1.308], [3.184, 1.838, 3.271], [4.776, 0.919, 3.925], [4.776, 0.919, 0.654], [3.184, 1.838, 6.542], [3.184, 1.838, 8.505], [4.776, 0.919, 9.159], [4.776, 0.919, 5.888], [1.592, 4.596, 1.308], [1.592, 4.596, 3.271], [3.184, 3.677, 3.925], [3.184, 3.677, 0.654], [1.592, 4.596, 6.542], [1.592, 4.596, 8.505], [3.184, 3.677, 9.159], [3.184, 3.677, 5.888]]}, "structure_after_relaxing": {"cell_A": [[6.368, 0.0, 0.0], [-3.184, 5.515, 0.0], [0.0, 0.0, 10.47]], "symbols": ["In", "N", "Ga", "N", "Ga", "N", "Ga", "N", "Ga", "N", "Ga", "N", "Ga", "N", "Ga", "N", "Ga", "N", "Ga", "N", "Ga", "N", "Ga", "N", "Ga", "N", "Ga", "N", "Ga", "N", "Ga", "N"], "positions_A": [[-0.0, 1.838, 1.334], [-0.0, 1.838, 3.446], [1.609, 0.909, 3.968], [1.685, 0.866, 0.591], [0.0, 1.838, 6.543], [0.0, 1.838, 8.51], [1.606, 0.911, 9.127], [1.6, 0.914, 5.916], [-1.583, 4.601, 1.297], [-1.588, 4.598, 3.269], [-0.0, 3.696, 3.968], [-0.0, 3.783, 0.591], [-1.6, 4.591, 6.546], [-1.603, 4.589, 8.491], [-0.0, 3.692, 9.127], [0.0, 3.686, 5.916], [3.184, 1.828, 1.297], [3.184, 1.833, 3.269], [4.759, 0.909, 3.968], [4.683, 0.866, 0.591], [3.184, 1.847, 6.546], [3.184, 1.851, 8.491], [4.762, 0.911, 9.127], [4.768, 0.914, 5.916], [1.583, 4.601, 1.297], [1.588, 4.598, 3.269], [3.184, 3.677, 3.912], [3.184, 3.677, 0.661], [1.6, 4.591, 6.546], [1.603, 4.589, 8.491], [3.184, 3.677, 9.164], [3.184, 3.677, 5.872]]}}, "superlattice_before_relaxing": {"cell_A": [[6.368, 0.0, 0.0], [-3.184, 5.515, 0.0], [0.0, 0.0, 30.377]], "symbols": ["Al", "N", "Al", "N", "Al", "N", "Al", "N", "Al", "N", "Al", "N", "Al", "N", "Al", "N", "Al", "N", "Al", "N", "Al", "N", "Al", "N", "Al", "N", "Al", "N", "Al", "N", "Al", "N", "Al", "N", "Al", "N", "Al", "N", "Al", "N", "Al", "N", "Al", "N", "Al", "N", "Al", "N", "In", "N", "Ga", "N", "Ga", "N", "Ga", "N", "Ga", "N", "Ga", "N", "Ga", "N", "Ga", "N", "Ga", "N", "Ga", "N", "Ga", "N", "Ga", "N", "Ga", "N", "Ga", "N", "Ga", "N", "Ga", "N", "In", "N", "Ga", "N", "Ga", "N", "Ga", "N", "Ga", "N", "Ga", "N", "Ga", "N", "Ga", "N"], "positions_A": [[-0.0, 1.838, 1.188], [-0.0, 1.838, 3.091], [1.592, 0.919, 3.633], [1.592, 0.919, 0.646], [-0.0, 1.838, 6.078], [-0.0, 1.838, 7.981], [1.592, 0.919, 8.523], [1.592, 0.919, 5.536], [-0.0, 1.838, 10.969], [-0.0, 1.838, 12.872], [1.592, 0.919, 13.414], [1.592, 0.919, 10.427], [-1.592, 4.596, 1.188], [-1.592, 4.596, 3.091], [0.0, 3.677, 3.633], [0.0, 3.677, 0.646], [-1.592, 4.596, 6.078], [-1.592, 4.596, 7.981], [0.0, 3.677, 8.523], [0.0, 3.677, 5.536], [-1.592, 4.596, 10.969], [-1.592, 4.596, 12.872], [0.0, 3.677, 13.414], [0.0, 3.677, 10.427], [3.184, 1.838, 1.188], [3.184, 1.838, 3.091], [4.776, 0.919, 3.633], [4.776, 0.919, 0.646], [3.184, 1.838, 6.078], [3.184, 1.838, 7.981], [4.776, 0.919, 8.523], [4.776, 0.919, 5.536], [3.184, 1.838, 10.969], [3.184, 1.838, 12.872], [4.776, 0.919, 13.414], [4.776, 0.919, 10.427], [1.592, 4.596, 1.188], [1.592, 4.596, 3.091], [3.184, 3.677, 3.633], [3.184, 3.677, 0.646], [1.592, 4.596, 6.078], [1.592, 4.596, 7.981], [3.184, 3.677, 8.523], [3.184, 3.677, 5.536], [1.592, 4.596, 10.969], [1.592, 4.596, 12.872], [3.184, 3.677, 13.414], [3.184, 3.677, 10.427], [0.0, 1.838, 16.005], [0.0, 1.838, 18.117], [1.609, 0.909, 18.639], [1.685, 0.866, 15.262], [0.0, 1.838, 21.214], [0.0, 1.838, 23.181], [1.606, 0.911, 23.798], [1.6, 0.914, 20.587], [-1.583, 4.601, 15.968], [-1.588, 4.598, 17.94], [-0.0, 3.696, 18.639], [0.0, 3.783, 15.262], [-1.6, 4.591, 21.217], [-1.603, 4.589, 23.162], [-0.0, 3.692, 23.798], [0.0, 3.686, 20.587], [3.184, 1.828, 15.968], [3.184, 1.833, 17.94], [4.759, 0.909, 18.639], [4.683, 0.866, 15.262], [3.184, 1.847, 21.217], [3.184, 1.851, 23.162], [4.762, 0.911, 23.798], [4.768, 0.914, 20.587], [1.583, 4.601, 15.968], [1.588, 4.598, 17.94], [3.184, 3.677, 18.583], [3.184, 3.677, 15.332], [1.6, 4.591, 21.217], [1.603, 4.589, 23.162], [3.184, 3.677, 23.835], [3.184, 3.677, 20.543], [0.0, 1.838, 26.476], [0.0, 1.838, 28.588], [1.609, 0.909, 29.109], [1.685, 0.866, 25.733], [-1.583, 4.601, 26.438], [-1.588, 4.598, 28.41], [-0.0, 3.696, 29.109], [0.0, 3.783, 25.733], [3.184, 1.828, 26.438], [3.184, 1.833, 28.41], [4.759, 0.909, 29.109], [4.683, 0.866, 25.733], [1.583, 4.601, 26.438], [1.588, 4.598, 28.41], [3.184, 3.677, 29.054], [3.184, 3.677, 25.802]]}, "superlattice_after_relaxing": {"cell_A": [[6.368, 0.0, 0.0], [-3.184, 5.515, 0.0], [0.0, 0.0, 30.377]], "symbols": ["Al", "N", "Al", "N", "Al", "N", "Al", "N", "Al", "N", "Al", "N", "Al", "N", "Al", "N", "Al", "N", "Al", "N", "Al", "N", "Al", "N", "Al", "N", "Al", "N", "Al", "N", "Al", "N", "Al", "N", "Al", "N", "Al", "N", "Al", "N", "Al", "N", "Al", "N", "Al", "N", "Al", "N", "In", "N", "Ga", "N", "Ga", "N", "Ga", "N", "Ga", "N", "Ga", "N", "Ga", "N", "Ga", "N", "Ga", "N", "Ga", "N", "Ga", "N", "Ga", "N", "Ga", "N", "Ga", "N", "Ga", "N", "Ga", "N", "In", "N", "Ga", "N", "Ga", "N", "Ga", "N", "Ga", "N", "Ga", "N", "Ga", "N", "Ga", "N"], "positions_A": [[-0.0, 1.838, 1.182], [-0.0, 1.838, 3.076], [1.59, 0.92, 3.641], [1.603, 0.913, 0.659], [-0.0, 1.838, 6.088], [-0.0, 1.838, 7.975], [1.591, 0.92, 8.534], [1.591, 0.92, 5.529], [-0.0, 1.838, 10.99], [0.0, 1.838, 12.887], [1.608, 0.91, 13.413], [1.59, 0.92, 10.422], [-1.594, 4.594, 1.204], [-1.595, 4.594, 3.09], [-0.0, 3.674, 3.641], [-0.0, 3.689, 0.659], [-1.591, 4.596, 6.088], [-1.59, 4.597, 7.974], [-0.0, 3.676, 8.534], [-0.0, 3.676, 5.529], [-1.597, 4.593, 10.972], [-1.6, 4.591, 12.855], [0.0, 3.695, 13.413], [-0.0, 3.674, 10.422], [3.184, 1.841, 1.204], [3.184, 1.842, 3.09], [4.778, 0.92, 3.641], [4.765, 0.913, 0.659], [3.184, 1.837, 6.088], [3.184, 1.836, 7.974], [4.777, 0.92, 8.534], [4.777, 0.92, 5.529], [3.184, 1.843, 10.972], [3.184, 1.847, 12.855], [4.76, 0.91, 13.413], [4.778, 0.92, 10.422], [1.594, 4.594, 1.204], [1.595, 4.594, 3.09], [3.184, 3.677, 3.651], [3.184, 3.677, 0.631], [1.591, 4.596, 6.088], [1.59, 4.597, 7.974], [3.184, 3.677, 8.525], [3.184, 3.677, 5.535], [1.596, 4.593, 10.972], [1.6, 4.591, 12.855], [3.184, 3.677, 13.435], [3.184, 3.677, 10.407], [0.0, 1.838, 16.016], [0.0, 1.838, 18.137], [1.609, 0.909, 18.641], [1.685, 0.865, 15.286], [0.0, 1.838, 21.206], [0.0, 1.838, 23.186], [1.606, 0.911, 23.783], [1.6, 0.914, 20.599], [-1.584, 4.6, 15.981], [-1.588, 4.598, 17.962], [0.0, 3.696, 18.641], [0.0, 3.784, 15.286], [-1.6, 4.591, 21.212], [-1.603, 4.59, 23.166], [0.0, 3.693, 23.784], [0.0, 3.686, 20.599], [3.184, 1.829, 15.981], [3.184, 1.834, 17.962], [4.759, 0.909, 18.641], [4.683, 0.865, 15.286], [3.184, 1.847, 21.212], [3.184, 1.851, 23.166], [4.762, 0.911, 23.784], [4.768, 0.914, 20.599], [1.584, 4.6, 15.981], [1.589, 4.598, 17.962], [3.184, 3.677, 18.589], [3.184, 3.677, 15.347], [1.6, 4.591, 21.212], [1.603, 4.59, 23.166], [3.184, 3.677, 23.819], [3.184, 3.677, 20.556], [0.0, 1.838, 26.447], [-0.0, 1.838, 28.571], [1.61, 0.909, 29.075], [1.686, 0.865, 25.727], [-1.584, 4.6, 26.415], [-1.589, 4.597, 28.395], [-0.0, 3.698, 29.075], [-0.0, 3.785, 25.727], [3.184, 1.829, 26.415], [3.184, 1.835, 28.395], [4.758, 0.909, 29.075], [4.682, 0.865, 25.727], [1.584, 4.6, 26.415], [1.589, 4.597, 28.395], [3.184, 3.677, 29.029], [3.184, 3.677, 25.796]]}, "run_times": ["r²SCAN+rVV10 relaxation of a strained layer in VASP, 2 runs (4 to 32 atoms): 100 to 1,263 s each on 16 vCPUs (AMD EPYC).", "r²SCAN and HSE06 levels of a strained layer in VASP, 2 runs (4 to 32 atoms): 127 to 4,061 s each on 16 vCPUs (AMD EPYC).", "r²SCAN levels of a strained layer, without and with spin–orbit coupling, in VASP, 2 runs (4 to 32 atoms): 46 to 1,895 s each on 16 vCPUs (AMD EPYC).", "r²SCAN relaxation of the superlattice in VASP, 2 runs (96 atoms): 2,259 to 2,375 s each on 60 vCPUs (AMD EPYC)."]}